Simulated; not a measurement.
{"formula": "Li2CdGe", "space_group": "Fm-3m", "property": "orbital make-up of the electronic states", "method": {"name": "r²SCAN, with Löwdin's projections of the states", "program": "our DFT code", "known_error": "In our tests on 61 crystals, our DFT code and VASP agreed within 0.05 eV on a centre and 1 point on a share nine times in ten, but another choice of orbitals often changes a share by 10 to 60% of itself, and typically moves a centre by 0.1 eV, or by 0.3 for an early metal's d and 0.7 for a metal's p."}, "notes": ["Our DFT code projects the states on free atoms' orbitals, made orthogonal by Löwdin's method, and our own script averages over energy, so counts and shares are approximate.", "A shell's centre is the mean energy of the middle 80% of its filled states, over all its element's atoms, and its marks are the means around their 10% and 90% points. Its count includes its share of the bonds, so a formally empty shell has one too.", "In our tests against measurement (in arXiv:1505.05245 and arXiv:2007.11150), r²SCAN put the d states of Zn and Cd 1.6 to 3.2 eV too high.", "Energies are from the Fermi level, and states are counted down to −17 eV. A shell may have gaps between its marks, so its centre is a mean and needn't be a level. Weight in a distant band can pull a mark far out, and the centre too.", "Densities of states are of both spins, and are converged to about 5%, except beside narrow peaks and in dips. Those at the Fermi level are averaged over about 0.1 eV, so beside a steep edge they take in its tail.", "The rest of the states lies in shells that aren't named, such as most elements' outer s, or in no orbital, as between the atoms. Most metals' empty p shells aren't projected on, so their neighbours' counts and shares take in part of that weight.", "The remaining notes are on the crystal's structure and ground state.", "A real form can lie above another if it is made at high pressure or temperature. DFT can also misrank two forms, as r²SCAN puts rutile above anatase, and hcp Co above bcc."], "values": {"filled_shells": {"Cd 4d": {"electrons_per_atom": 10.0, "centre_eV": -9.28, "lower_mark_eV": -9.5, "upper_mark_eV": -9.1}, "Ge 4s": {"electrons_per_atom": 1.7, "centre_eV": -8.11, "lower_mark_eV": -9.7, "upper_mark_eV": -3.7}, "Ge 4p": {"electrons_per_atom": 3.9, "centre_eV": -2.17, "lower_mark_eV": -4.7, "upper_mark_eV": -0.5}}, "states_at_the_fermi_level_per_eV_per_atom": 0.32, "mean_states_per_eV_per_atom_in_ranges_from_the_fermi_level": {"−1.5 to 0 eV": 0.31, "−0.3 to 0 eV": 0.29, "0 to 0.3 eV": 0.3, "0 to 1.5 eV": 0.18}, "shares_at_the_fermi_level_percent": {"Ge 4p": 73, "Ge 4s": 2, "Cd 4d": 1, "the rest": 23}, "states_at_the_fermi_level_per_eV_per_atom_of_its_element": {"Cd 4d": 0.015, "Ge 4s": 0.029, "Ge 4p": 0.92}}, "structure": {"cell": {"a": 6.382}, "sites": [["Li", "8c", 0.25, 0.25, 0.25], ["Cd", "4a", 0, 0, 0], ["Ge", "4b", 0.5, 0.5, 0.5]], "relaxed_in": "r²SCAN", "starting_structure": "a calculated one from the Materials Project"}, "ground_state": {"method": "r²SCAN", "program": "our DFT code", "energy_above_hull_meV_per_atom": 77, "magnetic_order": "none"}, "notes_on_the_results": {"notes": ["Within 1.5 eV of the Fermi level the density of states, per eV and atom and averaged over about 0.1 eV, is highest (0.35) at the lower end of that range. Within 1.5 eV of the Fermi level it is lowest (0.12) at +0.55 eV.", "The remaining notes are on the crystal's structure and ground state.", "The crystal lies 77 meV per atom above another structure of this formula, one built by analogy with a form of Li₂ZnGe, in space group P-3m1."]}, "run_times": {"this_property": ["Our DFT code, r²SCAN single point with density of states (4 atoms, 10×10×10 k-mesh, 18×18×18 k-mesh for the density of states): 7 s on 4 vCPUs (AMD EPYC)."]}}